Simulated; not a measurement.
{"formula": "TiNiAl5", "space_group": "P4/mmm", "property": "relaxed structure and formation energy", "method": {"name": "r²SCAN", "program": "dft", "known_error": "On alloys and other crystals with few anions or none in our tests, it missed measured formation enthalpies by 0.05 eV per atom and volumes by 1.5% on average. Its competing phases and elements may have used any of our builds. Put on one zero, their energies agreed within 0.13 meV per atom in nine of ten, but about one magnetic run in fifty ended in another state."}, "notes": ["A learned potential took the relaxation's first steps, and DFT finished it. No distortion of lower symmetry was looked for, except any that an order of spins or orbitals brings, so the crystal may be unstable against one.", "The hull is built from a list of measured and predicted phases of these elements, in the same method. Most of those were relaxed by a learned potential and then loosely by DFT, which in a few left the potential's cell as it was.", "In our tests the cohesive energies of 22 transition metals missed by 0.4 eV per atom on average, and a compound carries its elements' errors in proportion.", "The states at the Fermi level are averaged over about 0.1 eV.", "A label such as Al1 counts that element's sites, in the structure's order.", "The formation energy is relative to ω-Ti (lower in r²SCAN than its usual form), ferromagnetic fcc Ni and fcc Al.", "Our list of phases has no other structure of this formula, so none was compared."], "values": {"formation_energy_eV_per_atom": -0.449, "energy_above_hull_meV_per_atom": 34, "cohesive_energy_eV_per_atom": 4.35, "band_gap_eV": 0.0, "states_at_fermi_level_per_eV_per_atom": 0.42, "unenhanced_sommerfeld_coefficient_mJ_per_K2_per_mol_of_atoms": 0.99, "density_g_per_cm3": 3.77, "volume_Å3_per_atom": 15.21, "magnetic_order": "none", "dimensions_of_bonding": 3, "is_polar": false, "nearest_neighbours_Å": {"Ni–Al": 2.42, "Al–Al": 2.65, "Ti–Al": 2.79}, "neighbours": {"Ti": "12 Al (8 at 2.79 and 4 at 2.86 Å)", "Ni": "8 Al at 2.42 Å [cube]", "Al1": "8 Al at 2.79 Å and 4 Ti at 2.86 Å [cuboctahedron]", "Al2": "2 Ni at 2.42 Å, 7 Al (1 at 2.65, 2 at 2.79 and 4 at 2.86 Å) and 2 Ti at 2.79 Å"}, "shortest_distances_of_other_pairs_Å": {"Ti–Ni": 3.25}, "lowest_mixture_of_other_formulas": [{"formula": "TiAl3", "space_group": "I4/mmm", "share_of_atoms": 0.571, "formation_energy_eV_per_atom": -0.44}, {"formula": "Ni2Al3", "space_group": "P-3m1", "share_of_atoms": 0.238, "formation_energy_eV_per_atom": -0.64, "structure_is_from": "the Materials Project"}, {"formula": "NiAl3", "space_group": "Pnma", "share_of_atoms": 0.191, "formation_energy_eV_per_atom": -0.412, "structure_is_from": "the Materials Project"}], "energy_above_that_mixture_meV_per_atom": 34}, "structure": {"cell": {"a": 4.05, "c": 6.492}, "sites": [["Ti", "1a", 0, 0, 0], ["Ni", "1b", 0, 0, 0.5], ["Al", "1c", 0.5, 0.5, 0], ["Al", "4i", 0, 0.5, 0.2958]], "relaxed_in": "r²SCAN", "before_relaxation": {"source": "a calculated one from the Alexandria database", "space_group": "P4/mmm", "cell": {"a": 4.083, "c": 6.511}, "sites": [["Ti", "1a", 0, 0, 0], ["Ni", "1b", 0, 0, 0.5], ["Al", "1c", 0.5, 0.5, 0], ["Al", "4i", 0, 0.5, 0.2948]]}}, "notes_on_the_results": {"notes": ["The relaxed crystal is itself among the listed phases, one from Alexandria.", "No lower state came from starting with parallel or opposed spins."]}, "run_times": {"relaxation_and_ground_state": ["The learned potential PET-OMat, first guess at the structure, which DFT may not use (7 atoms): 11 s on 4 vCPUs (AMD EPYC).", "r²SCAN single point, 10 runs: from 6 s (7 atoms, 294 k-points, light settings) to 17 s (14 atoms, 144 k-points, spin-polarised, light settings) on 4 vCPUs (AMD EPYC), summing to 1.7 min.", "r²SCAN relaxation (7 atoms, 384 k-points, 5 steps): 11 s on 4 vCPUs (AMD EPYC).", "r²SCAN relaxation (7 atoms, 810 k-points, 4 steps): 8 s on 16 vCPUs (AMD EPYC).", "r²SCAN single point with band energies (7 atoms, 392 k-points, bands at 193 k-points): 11 s on 4 vCPUs (AMD EPYC).", "Together these used 11 vCPU-minutes."]}}